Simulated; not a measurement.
{"formula": "Cu2ZnSiTe2Se2", "space_group": "Fmm2", "property": "Seebeck coefficient against doping and temperature", "of": {"carriers": "electrons"}, "method": {"name": "Boltzmann equation at a constant relaxation time, on r²SCAN's bands with spin–orbit coupling", "program": "The DFT code and BoltzTraP2 26.3.1", "known_error": "In our tests on 18 doped crystals with gaps under 1 eV in r²SCAN, it missed 76 measured coefficients by 24 μV/K in the median, and nine in ten by under 100."}, "notes": ["BoltzTraP2 interpolated the bands from 250 k-points that symmetry leaves distinct, and misses further points near the edges by about 1 meV.", "The undoped values hang on the gap, and the coefficient above all on the assumption that electrons and holes have the same relaxation time. At 300 K they hold only for a perfect crystal, since a real one's defects can outnumber so few carriers.", "Each mass is that of one parabolic band with as many electrons and the same conductivity or Seebeck coefficient. Those are of the electrons alone, and count the undoped crystal's own among them.", "The values without an axis are for grains of all orientations side by side.", "While one sign of carrier conducts, the coefficient depends on how the relaxation time changes with energy, and not on its length. The second set of values has scattering in proportion to the density of states, which in doped crystals missed measurements by more, nearly always falling short, and sometimes had the wrong sign.", "Doping only moves the Fermi level in the static crystal's bands, which is crude at 10²¹ per cm³. Phonon drag and polarons are left out, and whether the crystal can be so doped or so heated isn't calculated.", "The remaining notes are on the crystal's structure and ground state.", "r²SCAN puts Cu's and Ag's filled d levels too high, so such a compound's gap is typically 0.6 to 1.1 eV too narrow, and can close."], "caution": "Some of these results are doubtful; see the notes after them.", "structure": {"cell": {"a": 8.094, "b": 8.215, "c": 11.456}, "sites": [["Cu", "8b", 0.25, 0.25, 0], ["Zn", "4a", 0, 0, 0.2297], ["Si", "4a", 0, 0, 0.7298], ["Te", "8c", 0, 0.2421, 0.8653], ["Se", "8d", 0.2351, 0, 0.6103]], "relaxed_in": "r²SCAN", "starting_structure": "a calculated one from the Open Quantum Materials Database"}, "values": {"net_doping_per_cm3": [1e+18, 1e+19, 1e+20, 1e+21], "seebeck_coefficient_microvolt_per_K": {"300 K": [-321, -146, -51, null], "600 K": [-203, -233, -100, null], "900 K": [-94, -194, -143, null]}, "seebeck_coefficient_with_scattering_by_density_of_states_microvolt_per_K": {"300 K": [-265, -97, -19, null], "600 K": [-266, -167, -41, null], "900 K": [-199, -183, -66, null]}, "seebeck_coefficient_by_axis_microvolt_per_K": {"a": {"300 K": [-324, -149, -54, null], "600 K": [-127, -235, -106, null], "900 K": [-17, -161, -154, null]}, "b": {"300 K": [-318, -141, -46, null], "600 K": [-332, -229, -89, null], "900 K": [-240, -244, -127, null]}, "c": {"300 K": [-318, -146, -52, null], "600 K": [-234, -235, -98, null], "900 K": [-143, -214, -138, null]}}, "conductivity_over_relaxation_time_1e18_per_ohm_m_s": {"300 K": [0.11, 1.0, 9.3, null], "600 K": [0.21, 1.0, 9.0, null], "900 K": [0.97, 1.4, 8.5, null]}, "conductivity_over_relaxation_time_by_axis_1e18_per_ohm_m_s": {"a": {"300 K": [0.15, 1.4, 14, null], "600 K": [0.33, 1.4, 13, null], "900 K": [1.6, 2.1, 13, null]}, "b": {"300 K": [0.098, 0.93, 7.5, null], "600 K": [0.16, 0.86, 7.0, null], "900 K": [0.63, 1.0, 6.4, null]}, "c": {"300 K": [0.08, 0.77, 7.0, null], "600 K": [0.15, 0.75, 6.7, null], "900 K": [0.67, 1.0, 6.3, null]}}, "undoped_seebeck_coefficient_microvolt_per_K": {"300 K": -90, "600 K": -81, "900 K": -75}, "undoped_seebeck_coefficient_with_scattering_by_density_of_states_microvolt_per_K": {"300 K": -337, "600 K": -251, "900 K": -199}, "undoped_seebeck_coefficient_by_axis_microvolt_per_K": {"a": {"300 K": 87, "600 K": 28, "900 K": 6}, "b": {"300 K": -502, "600 K": -318, "900 K": -235}, "c": {"300 K": -159, "600 K": -129, "900 K": -127}}, "undoped_conductivity_over_relaxation_time_1e18_per_ohm_m_s": {"300 K": 0.003, "600 K": 0.17, "900 K": 0.95}, "undoped_conductivity_over_relaxation_time_by_axis_1e18_per_ohm_m_s": {"a": {"300 K": 0.0051, "600 K": 0.29, "900 K": 1.6}, "b": {"300 K": 0.0018, "600 K": 0.11, "900 K": 0.59}, "c": {"300 K": 0.0021, "600 K": 0.12, "900 K": 0.64}}, "undoped_carriers_of_each_sign_per_cm3": {"300 K": 1.7e+16, "600 K": 1.1e+18, "900 K": 7e+18}, "fermi_level_above_the_conduction_band_bottom_eV": {"300 K": [-0.03, 0.05, 0.24, null], "600 K": [-0.09, 0.01, 0.23, null], "900 K": [-0.08, -0.02, 0.2, null]}, "conductivity_mass_in_electron_masses": {"300 K": [0.26, 0.27, 0.3, null], "600 K": [0.28, 0.28, 0.31, null], "900 K": [0.3, 0.3, 0.33, null]}, "seebeck_mass_in_electron_masses": {"300 K": [0.26, 0.27, 0.37, null], "600 K": [0.3, 0.31, 0.39, null], "900 K": [0.35, 0.35, 0.41, null]}, "highest_power_factor_over_relaxation_time_1e10_W_per_m_K2_s": {"300 K": 2.6, "600 K": 11, "900 K": 23}, "doping_at_that_power_factor_per_cm3": {"300 K": 6e+19, "600 K": 5e+20, "900 K": 6e+20}, "seebeck_coefficient_at_that_power_factor_microvolt_per_K": {"300 K": -68, "600 K": -56, "900 K": -81}, "with_a_coefficient_of_at_least_100_microvolt_per_K": {"highest_power_factor_over_relaxation_time_1e10_W_per_m_K2_s": {"300 K": 2.4, "600 K": 8.9, "900 K": 20}, "doping_at_that_power_factor_per_cm3": {"300 K": 2e+19, "600 K": 1e+20, "900 K": 3e+20}, "seebeck_coefficient_at_that_power_factor_microvolt_per_K": {"300 K": -101, "600 K": -101, "900 K": -100}}, "gap_of_these_bands_eV": 0.3}, "ground_state": {"method": "r²SCAN", "program": "dft", "energy_above_hull_meV_per_atom": 48, "magnetic_order": "none"}, "notes_on_the_results": {"notes": ["The undoped crystal's own electrons and holes change the coefficient by 10 μV/K or more up to 10¹⁸ per cm³ at 600 K and up to 10¹⁹ at 900 K, and the second set's often at heavier doping and lower temperature too. Those values hang on the gap, and on giving electrons and holes the same relaxation time. r²SCAN usually makes a gap too narrow. HSE06 gives these bands a gap of 0.85 eV.", "The bands have a gap of 0.30 eV, against a gap of 0.35 eV without spin–orbit coupling.", "Within 0.3 eV of their bottom, the conduction bands have minima at the zone-boundary point k = (1, 0, 0) (one valley) and at Γ (one valley, 0.13 eV higher). Here k is in the reciprocal axes of the conventional cell. Valleys with a barrier of under 15 meV between them count as one.", "A null Seebeck coefficient at one doping is where the Fermi level would lie over 0.5 eV beyond the gap, which wasn't calculated.", "The highest power factor is sought among the dopings of 10¹⁷ to 10²¹ per cm³ that give the coefficient the carriers' own sign, and leave the Fermi level within 0.5 eV of the gap. At 600 and 900 K it is still rising at one of those limits. At 300, 600 and 900 K its coefficient is under 100 μV/K in size, so the carriers' own conduction of heat would leave a poor thermoelectric."]}, "run_times": {"this_property": ["r²SCAN+SOC single point with band energies, 4 runs (8 atoms, 96 k-points): from 15 s (bands at 8 k-points) to 39 s (bands at 119 k-points) on 16 vCPUs (AMD EPYC), summing to 1.9 min.", "BoltzTraP2, band interpolation and Boltzmann transport (8 atoms, 10 bands, 250 irreducible k-points): 11 s on 4 vCPUs (AMD EPYC).", "BoltzTraP2, band interpolation and search for valleys (8 atoms, 10 bands, 250 irreducible k-points): 9 s on 4 vCPUs (AMD EPYC).", "Together these used 31 vCPU-minutes."]}}